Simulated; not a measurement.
{"formula": "YZrCu", "space_group": "C2/m", "property": "relaxed structure and formation energy", "method": {"name": "r²SCAN", "program": "dft", "known_error": "On alloys and other crystals with few anions or none in our tests, it missed measured formation enthalpies by 0.05 eV per atom and volumes by 1.5% on average. Its competing phases and elements may have used any of our builds. Put on one zero, their energies agreed within 0.13 meV per atom in nine of ten, but about one magnetic run in fifty ended in another state."}, "notes": ["A learned potential took the relaxation's first steps, and DFT finished it. No distortion of lower symmetry was looked for, except any that an order of spins or orbitals brings, so the crystal may be unstable against one.", "The hull is built from a list of measured and predicted phases of these elements, in the same method. Most of those were relaxed by a learned potential and then loosely by DFT, which in a few left the potential's cell as it was.", "In our tests the cohesive energies of 22 transition metals missed by 0.4 eV per atom on average, and a compound carries its elements' errors in proportion.", "The states at the Fermi level are averaged over about 0.1 eV.", "The formation energy is relative to hcp Y (ferromagnetic in r²SCAN, unlike the real metal; the moments lower that metal by about 40 meV per Y atom), ω-Zr (lower in r²SCAN than its usual form) and fcc Cu.", "Our list of phases has no other structure of this formula, so none was compared."], "values": {"formation_energy_eV_per_atom": -0.09, "energy_above_hull_meV_per_atom": 72, "cohesive_energy_eV_per_atom": 4.66, "band_gap_eV": 0.0, "states_at_fermi_level_per_eV_per_atom": 1.0, "unenhanced_sommerfeld_coefficient_mJ_per_K2_per_mol_of_atoms": 2.35, "density_g_per_cm3": 6.16, "volume_Å3_per_atom": 21.91, "magnetic_order": "none", "dimensions_of_bonding": 3, "is_polar": false, "nearest_neighbours_Å": {"Zr–Cu": 2.79, "Y–Cu": 2.84}, "neighbours": {"Y": "5 Cu (2 at 2.84, 2 at 2.97 and 1 at 3.06 Å), 5 Zr (2 at 3.39, 2 at 3.44 and 1 at 3.74 Å) and 5 Y (2 at 3.44, 1 at 3.73 and 2 at 3.75 Å)", "Zr": "3 Cu (2 at 2.79 and 1 at 3.22 Å), 5 Zr (1 at 3.00, 2 at 3.09 and 2 at 3.44 Å) and 5 Y (2 at 3.39, 2 at 3.44 and 1 at 3.74 Å)", "Cu": "3 Zr (2 at 2.79 and 1 at 3.22 Å), 5 Y (2 at 2.84, 2 at 2.97 and 1 at 3.06 Å) and 1 Cu at 2.85 Å"}, "lowest_mixture_of_other_formulas": [{"formula": "YCu", "space_group": "Pnma", "share_of_atoms": 0.667, "formation_energy_eV_per_atom": -0.242, "structure_is_from": "the Materials Project"}, {"formula": "Zr", "share_of_atoms": 0.333}], "energy_above_that_mixture_meV_per_atom": 72}, "structure": {"cell": {"a": 10.654, "b": 3.437, "c": 8.427, "beta": 121.57}, "sites": [["Y", "4i", 0.071, 0, 0.3391], ["Zr", "4i", 0.3414, 0, 0.9443], ["Cu", "4i", 0.357, 0, 0.3362]], "relaxed_in": "r²SCAN", "before_relaxation": {"source": "a calculated one from the Alexandria database", "space_group": "C2/m", "cell": {"a": 10.702, "b": 3.443, "c": 8.435, "beta": 121.34}, "sites": [["Y", "4i", 0.0724, 0, 0.3373], ["Zr", "4i", 0.3422, 0, 0.9465], ["Cu", "4i", 0.3573, 0, 0.3362]]}}, "notes_on_the_results": {"notes": ["No lower state came from starting with parallel or opposed spins."]}, "run_times": {"relaxation_and_ground_state": ["The learned potential PET-MAD, first guess at the structure, which DFT may not use (6 atoms): 20 s on 4 vCPUs (AMD EPYC).", "r²SCAN single point, 10 runs (6 atoms): from 14 s (240 k-points, light settings) to 44 s (240 k-points, spin-polarised, light settings) on 4 vCPUs (Intel Xeon), summing to 4.6 min.", "r²SCAN single point, 6 runs (12 atoms, 120 k-points, spin-polarised, light settings): 9 to 29 s each on 16 vCPUs, summing to 2.1 min.", "r²SCAN relaxation (6 atoms, 300 k-points, 8 steps): 27 s on 16 vCPUs (Intel Xeon).", "r²SCAN single point with band energies (6 atoms, 400 k-points, bands at 432 k-points): 6 s on 16 vCPUs (AMD EPYC).", "Together these used 63 vCPU-minutes."]}}